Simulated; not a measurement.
{"formula": "Sc6Ga2Al", "space_group": "P-62m", "property": "optical response and colour of a metal", "method": {"name": "r²SCAN", "program": "dft", "known_error": "In our tests on 21 metals, its reflectance near 633 nm missed the measured one by 4 percentage points in the median, but by 19 to 28 in copper, TiN and AuAl₂, and in an earlier test by 38 in VN."}, "notes": ["The spectrum is that of independent particles, without local fields or spin–orbit coupling. The free electrons' damping isn't calculated, but taken as 0.1 eV. The transitions between bands are smeared by 0.1 eV, and their lifetimes, which would smooth peaks and dips, are left out.", "A reflectance is a flat surface's at normal incidence, and the colour is that of its mirror reflection in daylight. They and ε are means over polarisations. The film is free-standing and has that mean ε, and the sunlight is AM1.5G. The sphere is far smaller than the wavelength, and a value for a range is a mean over photon energy.", "The lowest plasmon is taken as the first energy at which ε₁ rises through zero with an ε₂ under 2, or under 5 if that zero is sharp. The strongest peak of energy loss can lie far higher. Over 8 eV ε₁ often grazes zero, so the plasmon can be many eV wide, and another zero could have counted. Its energy hasn't been tested against measurement.", "The remaining notes are on the crystal's structure and ground state.", "r²SCAN can give a metal moments that are too large, or that the real one lacks, and can choose the wrong order."], "caution": "Some of these results are doubtful; see the notes after them.", "structure": {"cell": {"a": 7.923, "c": 3.521}, "sites": [["Sc", "3f", 0.2828, 0, 0], ["Sc", "3g", 0.6127, 0, 0.5], ["Ga", "2c", "1/3", "2/3", 0], ["Al", "1b", 0, 0, 0.5]], "relaxed_in": "r²SCAN", "starting_structure": "a calculated one from the Alexandria database"}, "values": {"unscreened_plasma_energy_of_free_electrons_eV": 2.96, "least_unscreened_plasma_energy_over_polarisations_eV": 1.4, "polarisation_of_plasmon_and_onset": "along c", "lowest_plasmon_eV": 14.07, "interband_onset_eV": null, "reflectance_percent": {"450 nm": 45, "550 nm": 52, "633 nm": 56, "650 nm": 56}, "permittivity_at_633_nm": {"ε1": -2.4, "ε2": 17}, "interband_ε2": {"0.5 eV": 39, "0.75 eV": 21, "1 eV": 19, "1.25 eV": 29, "1.5 eV": 24, "2 eV": 16, "3 eV": 9.6, "5 eV": 5.7}, "plasmonic_quality_−ε1/ε2_at_633_nm": 0.14, "colour_CIELAB": {"L*": 77, "a*": 2, "b*": 7, "C*": 7}, "sunlight_absorbed_by_an_opaque_piece_percent": 46, "daylight_through_a_10_nm_film_percent": 31, "width_of_hyperbolic_range_eV": 0.0, "absorption_of_a_small_sphere_in_water_um2_per_um3": {"400 to 700 nm": 21, "700 to 1350 nm": 5.2}, "mean_interband_ε2_from_800_to_2500_nm": 25}, "ground_state": {"method": "r²SCAN", "program": "dft", "energy_above_hull_meV_per_atom": 46, "magnetic_order": "ferromagnetic"}, "notes_on_the_results": {"notes": ["The free electrons' plasma energy is 2.96 eV (1.4 across c and 4.7 along c). The plasmon is given for light polarised along c, where the crystal conducts best. That polarisation's ε₁ first rises through zero at 2.51 eV, but with an ε₂ of 6.3 that is too damped to count as a plasmon. The lowest zero that is sharp, or has little loss, is the plasmon at 14.07 eV.", "Up to 8 eV, the mean ε₂ of the transitions between bands has local peaks of 30 at 1.3 eV and 7.5 at 6.4 eV. For light polarised along c, the ε₂ of the transitions between bands is already over 1 at 0.3 eV, the lowest energy that is looked at, so no onset is given. A clear window, in which it stays under 1 just above the plasmon, is looked for only where the plasmon lies under 5 eV.", "At 633 nm, depending on the polarisation, it reflects 53% across c and 61% along c, a contrast of 8 points.", "The absorption of a small sphere of it in water has no strong, clear peak between 0.5 and 5 eV, but rises to 77 μm² per μm³ by 5 eV. The sphere's plasmon needs ε₁ near −3.5 and a small ε₂.", "From 0.3 eV, the lowest energy that is looked at, to 1.91 eV, ε₁ is negative for one polarisation and positive for another, and that is the widest of several such stretches. But to count as hyperbolic it has to be larger in size than ε₂ in both, and no such range is 0.05 eV wide. Within that stretch it comes nearest at 0.96 eV, where ε is 20 + 20i across c and −17 + 17i along c.", "These are the figures of the magnetic order that is given, and can change much with that order. The plasma energy and colour can be far off if the moments are false. Its free electrons move almost only along one direction. Such a metal often opens a gap by a Peierls distortion, which needs a larger cell or less symmetry than the relaxation allows.", "The remaining notes are on the crystal's structure and ground state.", "Another structure of this formula, one from Alexandria in space group Immm, lies 23 meV per atom below the crystal."]}, "run_times": {"this_property": ["r²SCAN single point with independent-particle optics (9 atoms, 672 k-points, 137 bands, k·p interpolation between the k-points, spin-polarised): 6.7 min on 4 vCPUs (Intel Xeon)."]}}